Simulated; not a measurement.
{"film": "Ir", "face": "Ir(100)", "precursor": "Ir(C2H4)2Cp", "co_reactants": ["H2"], "abbreviations": {"CpH": "cyclopentadiene, C5H6", "Cp": "cyclopentadienyl, C5H5"}, "about": "A calculated cycle of thermal atomic layer deposition (ALD), in growth on one face of the film itself, so it says nothing of nucleation on another material. Its values are calculated, and use a measurement only where they say so. The precursor and the process may never have been tried, and volatility wasn't calculated. * marks an adsorbed species, (g) a gas and (s) a solid. Formulas show which atoms are joined, and no multiple bonds.", "caveat": "In rev-vdW-DF2's tests of this slab with Cl, CO and an adatom, a finer k-mesh than the energies' moved an energy of adsorption by up to 0.009 eV (0.5%), a wider cell (where the site was the same) by 0.02 eV (0.9%), and more held layers by 0.06 eV (3.3%), where the percentages are of those energies' mean size. This face is as it was cut. A real clean Ir(100) takes on a denser, nearly hexagonal top layer, which many adsorbates undo, and which wasn't calculated.", "series": ["Thermal ALD on Ir(100) with H2, in which the metal's precursor changes", "Thermal ALD on Ir(100) from Ir(C2H4)2Cp, in which the co-reactant changes", "Thermal ALD from Ir(C2H4)2Cp and H2, in which the film or its face changes"], "conditions": "Ir(C2H4)2Cp at 10 Pa for 2 s, then H2 at 100 Pa for 10 s, each followed by 5 s in vacuum.", "method": {"slab": "The slab was cut from the crystal at rev-vdW-DF2's lattice (a = 3.859 Å), and is 7.7 Å thick, with its lowest 60% of atoms held. In rev-vdW-DF2 its surface energy is 22% above that of the lowest face that was tried, (111).", "dft": "Plane-wave PAW DFT in our DFT code. Each adsorbed fragment and each step was calculated alone on a slab about 11 to 14 Å wide. Learned potentials proposed poses and paths, and rev-vdW-DF2 gave the structures and the adsorbates' harmonic vibrations. r²SCAN+rVV10, optB88-vdW and RPBE are single points on those. optB88-vdW is close kin to rev-vdW-DF2, so their agreement shows little. RPBE has no dispersion, and can leave a molecule unbound on those structures, which acts as a false barrier to its landing, so its kinetics means little for bulky precursors.", "network": "The steps were listed by rule: the loss of each ligand, the scissions of small fragments, chosen transfers of H and of ligands, and the ways to volatile products. A step outside that list may be faster. A metal complex or silane that any of our cycles doses is taken only in the pose in which it lands, even where a step makes it on the face. Some have a form that is lower by 0.2 to about 2 eV, so such a step can be far too slow. A larger ligand breaks down only by the one or two routes that a rough search with the learned potential PET-MAD found easiest, and takes H in one order. That choice matters: for one Ru precursor, adding other cycles' carbon fragments cut the growth 7 to 600 times, and the precursor's own deposition thousands of times.", "rates": "Harmonic transition-state theory, on the adsorbates' own modes less a saddle's lowest, with those under 50 cm⁻¹ raised to that, and ideal gases with their full entropy. There's no tunnelling, and equivalent paths count once. Diffusion and a molecule's landing in its adsorbed state are assumed to have no barrier. An atom joins or leaves a solid, with no barrier, as a bare adatom. On a flat face a lone one usually lies well above the solid, so the last ligand may leave more easily at a real step or island. A metal atom can also do so with one of the face's O, as at a kink, and in a further run with one halogen. Either can give etching, which may or may not be real. Where DFT's layers of a compound film's own elements, or of Al or Zn, gather into islands, atoms also pass straight between those and the solids, which can speed etching as well as growth, though a step's values are a lone adatom's. Other atoms first have to leave theirs.", "simulation": "Our own mean-field rate equations, with 15 sites a nm² and nothing fitted to measurements, ran from the clean face for up to 100 cycles. Residues can go on building up for thousands, so even a growth that isn't marked as still changing may later fall, or stop. By-products never return, one with a metal, Si or B but no C or H leaves no faster than its vapour pressure in that functional allows (where it isn't also a reactant, and the calculated solids and 100 Pa of O2 can make it up; RPBE's is often many powers of ten above the others', and can give false etching), and the face keeps its structure. In a cycle, residues stay on top and block the face, and a solid that their chemical potentials favour is only noted. The precursor was also run by itself, on the steps that all its cycles on this face share, and once more with its metal's carbides, nitrides, oxides and phosphides free to grow and one atomic layer of the film within reach. Any carbon of its own can also become graphite, with no barrier, in a third such run, and in no other. In those three its own O, and its N except on a nitride, are crowded as its other fragments are. No other solid has a surface of its own, so the model can miss the growth of an oxide that ends a real window. The cycles ended sooner only where they repeated exactly, or were very slow to integrate. Any others are marked as still changing if their deposit varied by over 5% plus 0.005 atoms a nm² in the last 30, unless they swing. A swing's mean can depend on the time steps. Bare foreign adatoms that are under 1e-20 a site name no solid, unless the face also holds islands of them, or bare carbon chains.", "crowding": "A fragment's binding weakens as in DFT's layers of it, or of one with the same two or more atoms other than H, and steeply beyond the densest, which a small cell can make too sharp for a large ligand. Any other, and NH3, is raised by the layer's spreading pressure times its van der Waals footprint, and if it's volatile by at most its binding. Any attraction in DFT's layers is left out, unless single atoms gather into islands. A gas with a calculated vapour pressure counts as volatile above 1e-4 Pa, a sharp switch that can itself start or stop the growth. Only this cycle's own layers lend their curves, so another cycle on this face may crowd the same fragment differently. A molecule that may lie on top of the layer takes almost no room, so one that evaporates slowly can pile up past a layer. A metal complex's saddle is raised as its reactants are, and any other by the mean of its two sides. There are no hydrogen bonds between unlike species, so NH3 and H2O are hindered too much. In 5678 of our rev-vdW-DF2 calculations of a fragment or a saddle in a layer of another, made after this rule was chosen, the mean rise was 0.52 eV, and 0.80 eV by this rule, whose mean error was 0.50 eV (77% of the rises' mean size). 40% of those layers were of O, CO, Cl or F, and 75% on pure metals. A full layer can jam, since a step's products need their whole size in it, which can give a false lack of growth. Growth can be very sensitive to those sizes: making one residue 7% smaller cut one cycle's a hundredfold, and giving fragments that differ only in H their own sizes, in place of one, moved some onsets by over 200 K, in several functionals alike. The model also assumes that H crowds only H, that bare metal atoms crowd only each other, that a co-reactant's own O, N, halogen, Si, B, Al or Zn species crowd only each other (but for O beside a halide or oxide precursor), and that all the rest crowd each other. In DFT's layers those groups do crowd each other. The assumption stands in for a real layer's defects and for reactions on top of it, so the groups' amounts can add up to more than a real face holds. One further run has a single group. Where a layer was calculated in two cells, and its lone fragment binds more strongly in the wider one than in the narrower, that gain is left out, as is any smaller repulsion."}, "checks_against_measurements": ["This model missed our pass mark against published processes (70% of each outcome right, and temperatures within 50 K, better than guessing their median and 75% in order). So did an earlier version, whose cases guided its changes. It ran at its own doses, on flat faces, and is fitted to no case, but wasn't built blind to any. Growth counted, self-limited or not, at any temperature that the paper tried, unless one foreign solid stayed favoured. The figures are rev-vdW-DF2's. Its new cases are too few for a pass. Of 6 processes that grew the metal, it grew it in 3, but all of those are just old cases with one more dose. In 6 that grew an oxide or a nitride, it grew no metal, but nothing else either. For 7 precursors, its temperatures of decomposition were a mean 219 K from the published ones (42% of the absolute temperature; +162 K with its sign), or 120 K (23%; +40 K) if their carbon can become graphite, against 85 K for guessing their median. Many of the published ones are only upper bounds, and one is disputed. On the old cases, which are no test of the changes, it grew the metal in 19 of the 24 that did (RPBE in 4, and rev-vdW-DF2 in 2 if every adsorbate crowds every other), and wrongly in 3 of the 11 that didn't. It was off by 78 K (16%; +58 K) in 18 lowest reported temperatures of growth, against 47 K for guessing, and by 267 K (50%; +255 K) in 8 of decomposition, or 126 K (24%; +37 K) with graphite, against 86 K. Temperatures outside 50 to 650 °C count as those ends, and without graphite 9 of the 15 precursors didn't decompose below 650 °C. Most of the processes that grew the metal burn the ligands of Ru, Rh or Ir, and none confirms the model's growth from a chloride, or of a silicide or an aluminide.", "The model also missed our pass mark on published processes for Co, Cu, Ni, Pt, W and four nitrides, with no silicide or aluminide among them. They were listed beforehand, but the model was then changed after runs on closely related cycles, and a few weren't calculated. In rev-vdW-DF2 it grew the metal in 13 of 15 that did (7 if every adsorbate crowds every other, and 4 in RPBE), though two of those were only a Cu precursor's own decomposition. The count stayed at 13 until more of nitrogen's steps were added, which made it 14, but that came after these results had been seen, so the gain is no test. It grew the metal in just 2 of 12 more that had been set aside as poorer tests. It grew a conducting nitride in 2 of 10 that did, and only from 450 °C. Of 28 that gave an oxide, another nitride or nothing, it wrongly grew the conductor in 11 (4 with that crowding), and nothing in 14. With O₂ or O₃ as the only co-reactant, all 12 processes of Co, Cu, Ni and W really gave oxides, but it gave the metal in 7. It was off by a mean 122 K (23% of the absolute temperature; +89 K with its sign) in 11 lowest reported temperatures of growth, most of all on the nitrides, against 79 K for guessing their median. In 11 temperatures of decomposition, many only bounds and none on Cu or Ni, it was off by 264 K (51%; +264 K), or 135 K (26%; +84 K) with graphite, against 66 K. Those figures count as 650 °C the 2 that didn't grow below that, and the 7 that didn't decompose (1 with graphite).", "Against the tabulated enthalpies of 26 whole reactions of 12 precursors (halides, carbonyls and RuO₄), for each molecule of precursor, the mean absolute error was 1.57 eV (47% of the mean size) in rev-vdW-DF2, 1.59 (47%) in r²SCAN+rVV10, 1.94 (57%) in optB88-vdW and 1.76 (52%) in RPBE. Every one was too far uphill in every method, so the methods' spread doesn't show this error. VASP repeated three of them in all but RPBE, and was a further 0.05 to 0.36 eV uphill (2% to 13% of the error). In rev-vdW-DF2, 93 differences between them of over 0.3 eV (5.1 on average) were 15% off, and 95% had the right sign. So rev-vdW-DF2 missed our pass mark (0.5 eV and 15%). For 3 that burn two precursors' ligands, the mean absolute error was 5.53 eV (8.9% of the mean size) in rev-vdW-DF2, 4.46 (7.1%) in r²SCAN+rVV10, 5.67 (9.1%) in optB88-vdW and 4.88 (7.8%) in RPBE. So rev-vdW-DF2 missed our pass mark (the same).", "Against 15 barriers of small molecules on Ru, Rh, Ir and NiAl, derived from measurements (three are those of functionals that match molecular beams, one of them RPBE), the mean absolute error was 0.41 eV (46% of the mean size) in rev-vdW-DF2, 0.50 (55%) in r²SCAN+rVV10, 0.35 (39%) in optB88-vdW and 0.16 (18%) in RPBE. On average rev-vdW-DF2 put the 7 from the gas 0.56 eV (77%) too low, the 5 splittings on the surface 0.29 eV (31%) too low and the 3 recombinations 0.28 eV (22%) too high. In rev-vdW-DF2, 29 differences between them of over 0.2 eV (0.87 on average) were 58% off, and 86% had the right sign. So rev-vdW-DF2 missed our pass mark (0.2 eV and 25%, with differences under 50% off and 85% right in sign). RPBE met it. Trends between faces are barely tested. No measured case had a halogen, a precursor or a large ligand, or was on Mo or a silicide.", "Against 9 binding energies of H, O and small molecules on Ru, Rh and Ir, derived from measurements, the mean absolute error was 0.33 eV (29% of the mean size) in rev-vdW-DF2, 0.49 (43%) in r²SCAN+rVV10, 0.33 (29%) in optB88-vdW and 0.29 (25%) in RPBE. In rev-vdW-DF2, all of them were too strong. RPBE's error is mostly that of NH₃ and two alkanes, which it binds too weakly or not at all. In rev-vdW-DF2, 7 differences between them of over 0.2 eV (0.61 on average) were 25% off, and 100% had the right sign. So rev-vdW-DF2 missed our pass mark (0.2 eV and 25%, with differences under 50% off and 85% right in sign). Trends between faces are barely tested. No measured case had a halogen, a precursor or a large ligand, or was on Mo or a compound."], "this_network": {"fragments": 55, "steps": {"with a saddle": 66, "with no saddle on their lowest proposed path": 1, "with an estimated top": 3, "dropped, since a fragment of theirs falls apart by itself": 1, "left out for want of a value": 1}, "layers": 9, "left_out": ["C2H5* → CH3* + CH2*"]}, "how_steps_are_given": "Each functional's list is the reaction energy and the barrier (electronic, in eV), and log10 of the rate constant per second at 200, 300 and 400 °C. All are for the bare face, and count from reactants that lie apart, so crowding changes them. A rate is the constant times each reactant's coverage, and a landing's is for one site at its dose's pressure. The bonds and the prefactor are rev-vdW-DF2's, and the prefactor goes with the electronic barrier at 300 °C. The lists of fastest steps rank only scissions, chosen transfers and desorption, and not additions or most other reverse steps, which may be faster.", "cycle": {"simulation": "rev-vdW-DF2's at 350 °C", "outcome": "self-limited growth", "its last cycle's balance for each Ir atom, to two figures, without traces but with side reactions, which an endless supply of gas can make huge": "Ir(C2H4)2Cp(g) + 11 H2(g) → Ir(s) + 0.2 C2H4(g) + 8.6 CH4(g)", "route": "One closed route along that cycle's net flows, for one unit of Ir. Others run beside it, so its net reaction needn't be the balance.", "net": {"reaction": "Ir(C2H4)2Cp(g) + 23/2 H2(g) → Ir(s) + 9 CH4(g)", "electronic energy, and free energy at 200, 300 and 400 °C with each gas at 1 bar, in eV": {"rev-vdW-DF2": [-10.79, -7.52, -7.19, -6.82], "r²SCAN+rVV10": [-11.94, -8.66, -8.33, -7.97], "optB88-vdW": [-10.75, -7.48, -7.15, -6.78], "RPBE": [-11.69, -8.41, -8.08, -7.71]}, "agreement": "The functionals agree on the sign at 300 °C, where they differ by up to 1.18 eV, or 15% of its mean size.", "by_other_methods": {"about": "Enthalpy at 298 K, partly from measurement. The gases and the solid's free atoms are in each method, in Gaussians, with rev-vdW-DF2's vibrations. The atoms condense by their elements' measured enthalpies of sublimation (CRC Handbook, 2000), and a compound forms from its elements in rev-vdW-DF2. It has no spin–orbit coupling, whose lowering of a heavy atom would put deposition further downhill. No rate or simulation uses it. Against the tabulated enthalpies of 12 reductions of gaseous halides and oxides by H₂, the mean absolute error was 0.46 eV (20% of the mean size) in ωB97M-V, 0.55 (23%) in ωB97M(2) and 0.35 (15%) in CCSD(T). So ωB97M-V missed our pass mark (0.5 eV and 15%). On the 26 reactions by which the slabs' methods were checked, the mean absolute error was 0.72 eV (21% of the mean size) in ωB97M-V, 0.85 (25%) in ωB97M(2) and 0.32 (9.4%) in CCSD(T). On the 3 that burn ligands, the mean absolute error was 1.68 eV (2.7% of the mean size) in ωB97M-V, 1.68 (2.7%) in ωB97M(2) and 0.32 (2.1%) in CCSD(T) (on the 1 that gave a value). No scored case had Rh or Ir.", "enthalpy_at_25_°C_eV": {"CCSD(T)": -9.26, "ωB97M-V": -9.79, "ωB97M(2)": -9.01}}}, "doses": [{"dose": "Ir(C2H4)2Cp", "sum": "Ir(C2H4)2Cp(g) → Ir(s) + 2 CHCCHC* + 9/2 H2(g) + C*", "steps": [{"step": "Ir(C2H4)2Cp(g) → Ir(C2H4)2(Cp)*", "rev-vdW-DF2": [-1.6, 0.0, 3.7, 3.6, 3.6], "r²SCAN+rVV10": [-2.0, 0.0, 3.7, 3.6, 3.6], "optB88-vdW": [-1.54, 0.0, 3.7, 3.6, 3.6], "RPBE": [0.09, 0.09, -1.9, -1.6, -1.4]}, {"step": "Ir(C2H4)2(Cp)* → Ir(C2H4)2* + (Cp)*", "note": "Its top is the highest of several saddles.", "rev-vdW-DF2": [-4.13, 0.2, 10.4, 10.7, 10.9], "r²SCAN+rVV10": [-4.46, 0.2, 10.4, 10.7, 10.9], "optB88-vdW": [-4.04, 0.2, 10.4, 10.7, 10.9], "RPBE": [-3.4, 0.18, 10.6, 10.9, 11.1], "bonds_at_the_saddle": "Ir–C 2.59 Å", "log10_prefactor": 12.5}, {"step": "Ir(C2H4)2* → Ir(C2H4)* + C2H4*", "rev-vdW-DF2": [-0.24, 0.19, 10.7, 11.0, 11.3], "r²SCAN+rVV10": [-0.2, 0.2, 10.6, 10.9, 11.2], "optB88-vdW": [-0.28, 0.18, 10.9, 11.2, 11.4], "RPBE": [-0.37, 0.2, 10.6, 11.0, 11.2], "bonds_at_the_saddle": "Ir–C 2.99 Å", "log10_prefactor": 12.7}, {"step": "(Cp)* → CHCHCHCHCH*", "rev-vdW-DF2": [0.34, 0.94, 3.0, 4.7, 5.9], "r²SCAN+rVV10": [0.29, 0.91, 3.4, 5.0, 6.2], "optB88-vdW": [0.36, 0.99, 2.5, 4.3, 5.6], "RPBE": [0.38, 0.98, 2.6, 4.4, 5.6], "bonds_at_the_saddle": "C–C 1.98 Å", "log10_prefactor": 13.0}, {"step": "CHCHCHCHCH* → CHCHCCHCH* + H*", "note": "Its lowest proposed path had no saddle. Any further barrier is the height of a pose on that path over the lowest one.", "rev-vdW-DF2": [-0.85, 0.0, 13.0, 13.1, 13.1], "r²SCAN+rVV10": [-1.06, 0.0, 13.0, 13.1, 13.1], "optB88-vdW": [-0.8, 0.0, 13.0, 13.1, 13.1], "RPBE": [-0.77, 0.0, 13.0, 13.1, 13.1], "log10_prefactor": 13.1}, {"step": "CHCHCCHCH* → CHCHCCHC* + H*", "rev-vdW-DF2": [0.44, 1.2, 1.8, 3.9, 5.3], "r²SCAN+rVV10": [0.37, 1.21, 1.7, 3.8, 5.2], "optB88-vdW": [0.48, 1.25, 1.3, 3.4, 4.9], "RPBE": [0.5, 1.24, 1.3, 3.4, 4.9], "bonds_at_the_saddle": "C–H 1.46 Å", "log10_prefactor": 14.4}, {"step": "CHCHCCHC* → CHCCHC* + CH*", "rev-vdW-DF2": [-0.4, 1.25, 0.4, 2.7, 4.2], "r²SCAN+rVV10": [-0.44, 1.28, 0.2, 2.5, 4.1], "optB88-vdW": [-0.26, 1.3, -0.1, 2.2, 3.9], "RPBE": [-0.42, 1.24, 0.6, 2.8, 4.4], "bonds_at_the_saddle": "C–C 2.03 Å", "log10_prefactor": 13.7}, {"step": "Ir(C2H4)* → Ir* + C2H4*", "rev-vdW-DF2": [0.26, 5.0, 6.3, 7.2], "r²SCAN+rVV10": [0.28, 0.68, 5.1, 6.4, 7.2], "optB88-vdW": [0.24, 5.1, 6.3, 7.2], "RPBE": [0.52, 1.0, 1.7, 3.6, 4.8], "bonds_at_the_saddle": "Ir–C 3.28 Å", "log10_prefactor": 12.4}, {"step": "C2H4* → CH2CH* + H*", "times": "2", "rev-vdW-DF2": [-0.41, 0.29, 11.2, 11.4, 11.5], "r²SCAN+rVV10": [-0.57, 0.18, 12.3, 12.3, 12.3], "optB88-vdW": [-0.24, 0.45, 9.4, 10.0, 10.3], "RPBE": [-0.2, 0.47, 9.2, 9.8, 10.2], "bonds_at_the_saddle": "C–H 1.47 Å", "log10_prefactor": 13.9}, {"step": "CH2CH* → C2H2* + H*", "times": "2", "rev-vdW-DF2": [-0.76, 0.27, 10.6, 11.0, 11.4], "r²SCAN+rVV10": [-0.83, 0.22, 11.0, 11.4, 11.7], "optB88-vdW": [-0.77, 0.27, 10.5, 11.0, 11.3], "RPBE": [-0.74, 0.26, 10.6, 11.1, 11.4], "bonds_at_the_saddle": "C–H 1.44 Å", "log10_prefactor": 13.4}, {"step": "C2H2* → CHC* + H*", "times": "2", "rev-vdW-DF2": [0.21, 0.94, 4.5, 6.1, 7.2], "r²SCAN+rVV10": [0.11, 0.92, 4.7, 6.2, 7.3], "optB88-vdW": [0.27, 1.0, 3.9, 5.6, 6.8], "RPBE": [0.26, 0.98, 4.1, 5.7, 6.9], "bonds_at_the_saddle": "C–H 1.47 Å", "log10_prefactor": 14.3}, {"step": "2 CHC* → CHCCHC*", "rev-vdW-DF2": [0.23, 1.59, -4.1, -1.1, 1.0], "r²SCAN+rVV10": [0.32, 1.7, -5.3, -2.1, 0.1], "optB88-vdW": [0.22, 1.63, -4.5, -1.5, 0.7], "RPBE": [0.25, 1.61, -4.2, -1.2, 0.9], "bonds_at_the_saddle": "C–C 1.84 Å", "log10_prefactor": 12.9}, {"step": "CH* → C* + H*", "rev-vdW-DF2": [0.09, 1.03, 3.5, 5.2, 6.5], "r²SCAN+rVV10": [0.01, 1.06, 3.3, 5.0, 6.3], "optB88-vdW": [0.13, 1.09, 2.9, 4.8, 6.1], "RPBE": [0.14, 1.08, 3.0, 4.8, 6.1], "bonds_at_the_saddle": "C–H 1.46 Å", "log10_prefactor": 14.3}, {"step": "2 H* → H2*, with no saddle by assumption", "times": "9/2", "note": "Many starts of H2* fell apart as they relaxed on the learned potential PET-MAD, so the simulation lets it split and rejoin with no saddle, beside any path that has one. DFT didn't test that.", "reaction_energy_eV": {"rev-vdW-DF2": 1.24, "r²SCAN+rVV10": 1.51, "optB88-vdW": 1.13, "RPBE": 1.04}}, {"step": "H2* → H2(g)", "times": "9/2", "rev-vdW-DF2": [0.05, 0.05, 11.7, 11.6, 11.6], "r²SCAN+rVV10": [0.07, 0.07, 11.5, 11.5, 11.4], "optB88-vdW": [0.06, 0.06, 11.5, 11.5, 11.5], "RPBE": [-0.03, 0.0, 12.6, 12.3, 12.2], "log10_prefactor": 12.1}, {"step": "Ir* → Ir(s)", "reaction_energy_eV": {"rev-vdW-DF2": -0.85, "r²SCAN+rVV10": -0.91, "optB88-vdW": -0.74, "RPBE": -0.7}}]}, {"dose": "H2", "sum": "2 CHCCHC* + 16 H2(g) + C* → 9 CH4(g)", "steps": [{"step": "CHCCHC* → 2 CHC*", "times": "2", "rev-vdW-DF2": [-0.23, 1.36, -0.3, 2.1, 3.9], "r²SCAN+rVV10": [-0.32, 1.38, -0.5, 1.9, 3.7], "optB88-vdW": [-0.22, 1.4, -0.8, 1.7, 3.5], "RPBE": [-0.25, 1.36, -0.3, 2.1, 3.9], "bonds_at_the_saddle": "C–C 1.84 Å", "log10_prefactor": 14.1}, {"step": "H2(g) → H2*", "times": "16", "rev-vdW-DF2": [-0.05, 0.0, 5.8, 5.7, 5.7], "r²SCAN+rVV10": [-0.07, 0.0, 5.8, 5.7, 5.7], "optB88-vdW": [-0.06, 0.0, 5.8, 5.7, 5.7], "RPBE": [0.03, 0.03, 5.8, 5.7, 5.7]}, {"step": "H2* → 2 H*, with no saddle by assumption", "times": "16", "note": "Many starts of H2* fell apart as they relaxed on the learned potential PET-MAD, so the simulation lets it split and rejoin with no saddle, beside any path that has one. DFT didn't test that.", "reaction_energy_eV": {"rev-vdW-DF2": -1.24, "r²SCAN+rVV10": -1.51, "optB88-vdW": -1.13, "RPBE": -1.04}}, {"step": "CHC* + H* → C2H2*", "times": "4", "rev-vdW-DF2": [-0.21, 0.73, 5.1, 6.5, 7.4], "r²SCAN+rVV10": [-0.11, 0.81, 4.2, 5.8, 6.8], "optB88-vdW": [-0.27, 0.73, 5.1, 6.5, 7.4], "RPBE": [-0.26, 0.72, 5.2, 6.6, 7.5], "bonds_at_the_saddle": "C–H 1.47 Å", "log10_prefactor": 12.9}, {"step": "C2H2* → 2 CH*", "times": "4", "rev-vdW-DF2": [-0.46, 1.28, 0.3, 2.6, 4.2], "r²SCAN+rVV10": [-0.61, 1.28, 0.4, 2.7, 4.3], "optB88-vdW": [-0.34, 1.27, 0.4, 2.7, 4.3], "RPBE": [-0.44, 1.28, 0.3, 2.6, 4.2], "bonds_at_the_saddle": "C–C 2.02 Å", "log10_prefactor": 13.9}, {"step": "C* + H* → CH*", "rev-vdW-DF2": [-0.09, 0.95, 3.2, 4.9, 6.2], "r²SCAN+rVV10": [-0.01, 1.04, 2.1, 4.1, 5.5], "optB88-vdW": [-0.13, 0.96, 3.1, 4.9, 6.1], "RPBE": [-0.14, 0.94, 3.3, 5.0, 6.2], "bonds_at_the_saddle": "C–H 1.46 Å", "log10_prefactor": 13.3}, {"step": "CH* + H* → CH2*", "times": "9", "rev-vdW-DF2": [0.81, 1.09, 1.9, 3.9, 5.3], "r²SCAN+rVV10": [0.95, 1.15, 1.2, 3.3, 4.8], "optB88-vdW": [0.68, 1.08, 1.9, 3.9, 5.3], "RPBE": [0.71, 1.07, 2.0, 4.0, 5.4], "bonds_at_the_saddle": "C–H 1.45 Å", "log10_prefactor": 13.4}, {"step": "CH2* + H* → CH3*", "times": "9", "rev-vdW-DF2": [0.41, 0.53, 7.2, 8.3, 9.0], "r²SCAN+rVV10": [0.46, 6.7, 7.9, 8.7], "optB88-vdW": [0.39, 0.54, 7.2, 8.2, 9.0], "RPBE": [0.36, 0.51, 7.5, 8.5, 9.2], "bonds_at_the_saddle": "C–H 1.55 Å", "log10_prefactor": 12.9}, {"step": "CH3* + H* → CH4*", "times": "9", "rev-vdW-DF2": [0.41, 0.77, 5.6, 7.1, 8.2], "r²SCAN+rVV10": [0.62, 0.89, 4.2, 6.0, 7.3], "optB88-vdW": [0.26, 0.72, 6.0, 7.5, 8.5], "RPBE": [-0.02, 0.63, 7.0, 8.3, 9.3], "bonds_at_the_saddle": "C–H 1.43 Å", "log10_prefactor": 13.8}, {"step": "CH4* → CH4(g)", "times": "9", "rev-vdW-DF2": [0.14, 0.14, 11.2, 11.3, 11.3], "r²SCAN+rVV10": [0.2, 0.2, 10.6, 10.8, 10.9], "optB88-vdW": [0.18, 0.18, 10.8, 11.0, 11.1], "RPBE": [-0.11, 0.0, 13.0, 13.1, 13.1], "log10_prefactor": 12.6}]}]}, "competing_reactions": {"fastest_steps_of_each_reactant_and_ligand": {"Ir(C2H4)2(Cp)*": [{"step": "Ir(C2H4)2(Cp)* → Ir(C2H4)2* + (Cp)*", "values": "as above"}, {"step": "Ir(C2H4)2(Cp)* → Ir(cyclo[CCHCHCHCH])(C2H4)2* + H*", "rev-vdW-DF2": [-3.48, 7.8, 8.6, 9.2], "r²SCAN+rVV10": [-3.82, 0.51, 8.5, 9.2, 9.7], "optB88-vdW": [-3.32, 6.6, 7.7, 8.4], "RPBE": [-2.55, 0.74, 6.0, 7.2, 8.0], "bonds_at_the_saddle": "C–H 1.47 Å", "log10_prefactor": 13.7}, {"step": "Ir(C2H4)2(Cp)* + H* → Ir(C2H4)2* + CpH*", "note": "Its top isn't a converged saddle, but is held where a learned potential's was.", "rev-vdW-DF2": [-3.41, 0.4, 7.9, 8.6, 9.1], "r²SCAN+rVV10": [-3.61, 0.38, 8.1, 8.8, 9.3], "optB88-vdW": [-3.39, 0.42, 7.6, 8.4, 8.9], "RPBE": [-2.79, 0.41, 7.7, 8.5, 9.0], "log10_prefactor": 12.1}, {"step": "Ir(C2H4)2(Cp)* → Ir(C2H4)2Cp(g)", "rev-vdW-DF2": [1.6, 1.6, 0.5, 3.5, 5.5], "r²SCAN+rVV10": [2.0, 2.0, -3.7, 0.0, 2.5], "optB88-vdW": [1.54, 1.54, 1.2, 4.0, 5.9], "RPBE": [-0.09, 0.0, 13.0, 13.1, 13.1], "log10_prefactor": 17.6}], "H2*": [{"step": "H2* → 2 H*, with no saddle by assumption", "values": "as above"}, {"step": "H2* → H2(g)", "values": "as above"}], "C2H4*": [{"step": "C2H4* → CH2CH* + H*", "values": "as above"}, {"step": "C2H4* → 2 CH2*", "rev-vdW-DF2": [-0.02, 1.13, 1.7, 3.7, 5.1], "r²SCAN+rVV10": [-0.1, 1.11, 2.0, 3.9, 5.3], "optB88-vdW": [0.02, 1.21, 1.0, 3.1, 4.6], "RPBE": [0.04, 1.25, 0.5, 2.7, 4.2], "bonds_at_the_saddle": "C–C 1.98 Å", "log10_prefactor": 13.7}, {"step": "C2H4* → C2H4(g)", "rev-vdW-DF2": [1.68, 1.68, -0.7, 2.3, 4.4], "r²SCAN+rVV10": [1.92, 1.92, -3.2, 0.2, 2.6], "optB88-vdW": [1.63, 1.63, -0.1, 2.8, 4.8], "RPBE": [0.92, 0.92, 7.4, 9.0, 10.1], "log10_prefactor": 17.1}], "(Cp)*": [{"step": "(Cp)* → CHCHCHCHCH*", "values": "as above"}, {"step": "(Cp)* → cyclo[CCHCHCHCH]* + H*", "rev-vdW-DF2": [0.57, 1.29, 1.0, 3.2, 4.8], "r²SCAN+rVV10": [0.51, 1.31, 0.8, 3.0, 4.6], "optB88-vdW": [0.6, 1.32, 0.7, 2.9, 4.5], "RPBE": [0.62, 1.33, 0.7, 2.9, 4.5], "bonds_at_the_saddle": "C–H 1.62 Å", "log10_prefactor": 14.6}]}, "the_precursor_alone": {"about": "One dose and purge of the precursor on the clean face at 400 °C, in rev-vdW-DF2's simulation.", "gases_given_off_less_taken_up_per_nm2": {"H2(g)": 6.9, "Ir(C2H4)2Cp(g)": -1.6, "C2H4(g)": 0.12}, "left_on_each_nm2": {"CHCCHC*": 2.9, "C*": 2.1}, "one_of_its_routes": "Ir(C2H4)2Cp(g) → Ir(s) + 2 CHCCHC* + 9/2 H2(g) + C*", "steps": [{"step": "Ir(C2H4)2Cp(g) → Ir(C2H4)2(Cp)*", "values": "as above"}, {"step": "Ir(C2H4)2(Cp)* → Ir(C2H4)2* + (Cp)*", "values": "as above"}, {"step": "Ir(C2H4)2* → Ir(C2H4)* + C2H4*", "values": "as above"}, {"step": "(Cp)* → CHCHCHCHCH*", "values": "as above"}, {"step": "CHCHCHCHCH* → CHCHCCHCH* + H*", "values": "as above"}, {"step": "CHCHCCHCH* → CHCHCCHC* + H*", "values": "as above"}, {"step": "CHCHCCHC* → CHCCHC* + CH*", "values": "as above"}, {"step": "Ir(C2H4)* → Ir* + C2H4*", "values": "as above"}, {"step": "C2H4* → CH2CH* + H*", "times": "2", "values": "as above"}, {"step": "CH2CH* → C2H2* + H*", "times": "2", "values": "as above"}, {"step": "C2H2* → CHC* + H*", "times": "2", "values": "as above"}, {"step": "2 CHC* → CHCCHC*", "values": "as above"}, {"step": "CH* → C* + H*", "values": "as above"}, {"step": "2 H* → H2*, with no saddle by assumption", "times": "9/2", "values": "as above"}, {"step": "H2* → H2(g)", "times": "9/2", "values": "as above"}, {"step": "Ir* → Ir(s)", "values": "as above"}]}, "by_thermodynamics": {"about": "Each reactant's most favourable overall reaction by itself or with the film, whatever its rate, among the calculated solids and this network's gases, by rev-vdW-DF2's free energy at 300 °C.", "Ir(C2H4)2Cp": {"reaction": "Ir(C2H4)2Cp(g) → Ir(s) + 23/4 C(s) + 13/4 CH4(g)", "electronic energy, and free energy at 200, 300 and 400 °C with each gas at 1 bar, in eV": {"rev-vdW-DF2": [-5.13, -6.44, -6.68, -6.92], "r²SCAN+rVV10": [-5.27, -6.58, -6.82, -7.06], "optB88-vdW": [-5.21, -6.52, -6.77, -7.0], "RPBE": [-4.32, -5.63, -5.88, -6.11]}, "agreement": "The functionals agree on the sign at 300 °C, where they differ by up to 0.94 eV, or 14% of its mean size."}, "H2": "none"}, "decomposition_in_the_gas": {"method": "Single points in Gaussian bases in our DFT code, on PBE0-D3(BJ) structures, for the single steps that a search with the learned potential OrbMol-v2 found likeliest. Saddles have transition-state theory's rates, and bonds that break without one a ceiling, from rejoining at every collision. The rates are for 10 Pa of the vapour in 100 Pa of N2, and are forward ones alone, so less is lost where the products rejoin. Surfaces, chains and routes of several steps aren't counted, and can be far faster. Against 5 measured rates of silanes' and aluminium alkyls' eliminations at high pressure, the rates were off by a mean factor of 18.1 in ωB97M-V, 19.8 in PBE0-D3(BJ) and 86.0 in r²SCAN-D4. As free-energy barriers, in ωB97M-V, 8 differences between them of over 0.2 eV (0.68 on average) were 29% off, and 100% had the right sign. So ωB97M-V missed our pass mark (tenfold, with differences under 50% off and 85% right in sign). No transition metal's rate was checked, nor the slowing at low pressure. These rates aren't in the simulation.", "Ir(C2H4)2Cp": {"fastest_at_400_°C": "Ir(C2H4)2Cp → Ir(C2H4)Cp + C2H4", "log10 of a ceiling on the calculated channels' forward rate per second at 200, 300 and 400 °C": {"ωB97M-V": [-3.6, 0.2, 2.9], "PBE0-D3(BJ)": [-4.6, -0.6, 2.2], "r²SCAN-D4": [-4.5, -0.5, 2.4], "ωB97M(2)": [-5.3, -1.1, 1.8], "CCSD(T)": [-4.0, -0.1, 2.7]}}, "H2": {"fastest_at_400_°C": "H2 → 2 H", "log10 of a ceiling on the calculated channels' forward rate per second at 200, 300 and 400 °C": {"ωB97M-V": [-39.8, -31.6, -25.8], "PBE0-D3(BJ)": [-38.0, -30.1, -24.5], "r²SCAN-D4": [-39.4, -31.3, -25.6], "ωB97M(2)": [-39.8, -31.6, -25.8], "CCSD(T)": [-40.2, -31.9, -26.1]}}}}, "simulated_growth": {"about": "Simulated every 25 °C. Growth is the metal's atoms a nm² in the last cycle, and counts from 0.15. It's unlimited, as in chemical vapour deposition, if it's over 30 or if a dose of the precursor by itself still deposits over a quarter as much after 200 to 1,900 s of it, on the shared steps, which lack any traps or routes that this cycle's add. That deposit may then still be changing, by tenfold or more. What one reactant deposits otherwise is named at about that share, and etching is a net loss of the metal. Such rates assume an endless supply of gas. Self-limited growth needn't be saturated, since the cycle may clear the residues that stop a reactant by itself. A window is where growth is self-limited, the metal's share of the deposit is within 9 at.% of the film's, the precursor doesn't go on depositing with its residues, and no foreign solid is named. One is named only if it's favoured at the end of every dose (in unlimited growth, of the precursor's), among the elements and the incomplete set of compounds, nearly all binary, that were calculated. The face also has to hold over one atom a nm² of each of its foreign elements, even if only in whole ligands, so a solid may be favoured within a window too. Of several, the one that gains most for each of its atoms is named, though another may be more stable. Where the cycles swing, and no solid passes that test in all of them, one that passes it in over half of them is named. All four functionals put every checked deposition from a halide, a carbonyl or RuO4 too far uphill, by about half of its enthalpy's mean size, so a lack of growth, or etching, may be false even where they agree.", "doubt": "The precursor's carbon has no sink in the model's main runs, so any that stays shuts the face, and limits the growth by assumption. A lack of deposition by the precursor alone, or a window's upper end, is therefore no sign that it's stable. In the other limit, if its carbon can also become graphite with no barrier, which may be too easy, the precursor alone first goes on depositing at 250 °C in rev-vdW-DF2. Only bare C atoms and chains become graphite, so any other fragments can jam the face, and delay that by over 100 K.", "rev-vdW-DF2": {"outcomes": {"50 to 250 °C": "no growth of Ir", "275 to 650 °C": "self-limited growth"}, "°C": [100, 150, 200, 250, 300, 350, 400], "Ir in a cycle": [0, 0.0055, 0.0085, 0.15, 0.35, 0.56, 0.67], "Ir from the precursor alone, with no sink for its carbon": [0, 0, 0, 0, 0, 0, 0], "Ir from the precursor alone, if its residues can form solids, and its carbon graphite, with no barrier": [0, 0, 0, 2.5, 4.5, 17, 370], "C left in broken ligands by its first dose": [15, 16, 16, 17, 16, 15, 14], "at_250_°C_where_the_cycles_give_no_growth": {"left_on_each_nm2": {"C*": 6.3}, "most_limiting_step": "CH3* + H* → CH4*, in the dose and purge of H2. Its barrier on the bare face is 0.77 eV. Made ten times faster both ways, it raises the growth a few cycles later from 0.15 to 0.71, the most of 16 tried that pile up no residue. Over the last 20 of 200 more cycles the mean growth is 0.71 with that haste, and 0.15 without."}}, "r²SCAN+rVV10": {"outcomes": {"50 to 225 °C": "no growth of Ir", "250 to 650 °C": "self-limited growth"}, "°C": [100, 150, 200, 250, 300, 350, 400], "Ir in a cycle": [0, 0, 0, 0.42, 0.9, 0.94, 1.0], "Ir from the precursor alone, with no sink for its carbon": [0, 0, 0, 0, 0, 0, 0], "Ir from the precursor alone, if its residues can form solids, and its carbon graphite, with no barrier": [0, 0, 0, 0.0057, 3.1, 6.5, 45], "still_changing_in_the_last_cycle": "50 to 100 °C", "C left in broken ligands by its first dose": [15, 16, 16, 17, 17, 16, 15], "at_225_°C_where_the_cycles_give_no_growth": {"left_on_each_nm2": {"H*": 4.6, "CHCCHC*": 1.9, "CHCHCCH*": 1.3, "CHCHCCHCH*": 0.71}, "most_limiting_step": "None was confirmed. Making CHCHCCH* → C2H2* + CHC* ten times faster both ways raises the growth a few cycles later from 0.011 to 0.028, the most of 13 tried that pile up no residue, but that gain fades. Over the last 20 of 200 more cycles the mean growth is 0.0083 with that haste, and 0.0068 without. No other step was followed so long."}}, "optB88-vdW": {"outcomes": {"50 to 200 °C": "no growth of Ir", "225 to 475 °C": "self-limited growth", "500 to 650 °C": "self-limited growth, with solid C favoured"}, "°C": [100, 150, 200, 250, 300, 350, 400], "Ir in a cycle": [0, 0.0063, 0.0098, 0.34, 0.7, 0.88, 0.84], "Ir from the precursor alone, with no sink for its carbon": [0, 0, 0, 0, 0, 0, 0], "Ir from the precursor alone, if its residues can form solids, and its carbon graphite, with no barrier": [0, 0, 0, 2.7, 4.3, 8.3, 140], "C left in broken ligands by its first dose": [15, 16, 16, 16, 16, 14, 14], "at_200_°C_where_the_cycles_give_no_growth": {"left_on_each_nm2": {"CHCCHC*": 3.2, "CHCHCCH*": 0.41, "CHCHCCHCH*": 0.39, "CHCHCCHC*": 0.085}}}, "RPBE": {"outcomes": {"50 to 650 °C": "no growth of Ir"}, "°C": [100, 150, 200, 250, 300, 350, 400], "Ir in a cycle": [0, 0, 0, 0, 0, 0, 0], "Ir from the precursor alone, with no sink for its carbon": [0, 0, 0, 0, 0, 0, 0], "Ir from the precursor alone, if its residues can form solids, and its carbon graphite, with no barrier": [0, 0, 0, 0, 0, 0, 0], "C left in broken ligands by its first dose": [0, 0.007, 0.013, 0.023, 0.036, 0.052, 0.07], "at_400_°C_where_the_cycles_give_no_growth": {"left_on_each_nm2": {"C*": 3.0}, "most_limiting_step": "The face is still slowly filling with C, of which the doses remove less than they bring."}}, "rev-vdW-DF2, if every adsorbate crowds every other": {"50 to 150 °C": "no growth of Ir", "175 to 225 °C": "no growth of Ir, with solid C favoured", "250 to 325 °C": "self-limited growth, with solid C favoured", "350 to 650 °C": "self-limited growth"}}, "one_simulated_cycle": {"about": "Cycle 5 of rev-vdW-DF2's simulation at 350 °C, on each nm². Only the largest amounts are given.", "doses": [{"dose": "Ir(C2H4)2Cp", "gases_given_off_less_taken_up": {"H2(g)": 2.4, "Ir(C2H4)2Cp(g)": -0.56, "C2H4(g)": 0.094}, "left_after_its_purge": {"C*": 5.0, "CHCCHC*": 1.1}}, {"dose": "H2", "gases_given_off_less_taken_up": {"H2(g)": -8.6, "CH4(g)": 4.9, "C2H4(g)": 0.02}, "left_after_its_purge": {"C*": 4.6}}]}, "simulated_window_up_to_400_°C": {"rev-vdW-DF2": "275 to 400 °C", "r²SCAN+rVV10": "250 to 400 °C", "optB88-vdW": "225 to 400 °C", "RPBE": "none", "agreement": "The functionals disagree on whether there is one.", "rev-vdW-DF2, if every adsorbate crowds every other": "350 to 400 °C", "rev-vdW-DF2, if the steps whose tops weren't found have no barrier": "275 to 400 °C", "what the precursor's own deposition leaves of each window if its carbon can also become graphite with no barrier": {"rev-vdW-DF2": "none", "r²SCAN+rVV10": "250 to 275 °C", "optB88-vdW": "225 °C"}, "caveat": "Within rev-vdW-DF2's window, a long dose of the precursor by itself favours solid C. It might go on decomposing on that solid, which the model can't show, so a real window may end far lower.", "solids_within_a_cycle": "At 350 °C rev-vdW-DF2 favours solid C after Ir(C2H4)2Cp, by 1.08 eV an atom. The model keeps such atoms on top, for another dose to remove, so a real film may be less pure, or that solid."}}